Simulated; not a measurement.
{"formula": "MgSb3", "space_group": "Cmcm", "property": "plasma frequency and Fermi velocity", "method": {"name": "r²SCAN+rVV10", "program": "The DFT code and BoltzTraP2 26.3.1", "known_error": "In our tests on 28 metals, its plasma frequencies missed the measured ones by 13% in the median and were mostly too high, most of all in the magnets Fe and FeSn, at 1.7 and 2.6 times the measured."}, "notes": ["BoltzTraP2 interpolated the bands from 1064 irreducible k-points. The sums over the Fermi surface are at 300 K, without spin–orbit coupling. The plasma frequency is Drude's, unscreened. All electrons are taken to have one mean free path λ, which isn't calculated. Correlations that make electrons heavier are left out."], "structure": {"cell": {"a": 8.823, "b": 8.726, "c": 5.832}, "sites": [["Mg", "4c", 0, 0.2316, 0.25], ["Sb", "4c", 0, 0.7289, 0.25], ["Sb", "8g", 0.2349, 0.9538, 0.25]], "relaxed_in": "r²SCAN+rVV10", "starting_structure": "a calculated one from the Alexandria database"}, "values": {"plasma_frequency_eV": 4.35, "rms_fermi_velocity_1e5_m_per_s": 5.95, "resistivity_times_mean_free_path_1e-16_ohm_m2": 17.3, "lowest_plasma_frequency_eV": 2.81, "highest_plasma_frequency_eV": 6.02, "resistivity_times_mean_free_path_along_best_axis_1e-16_ohm_m2": 10.5, "resistivity_times_mean_free_path_along_worst_axis_1e-16_ohm_m2": 33.4}, "ground_state": {"method": "r²SCAN+rVV10", "program": "dft", "energy_above_hull_meV_per_atom": 125, "magnetic_order": "none"}, "notes_on_the_results": {"notes": ["The plasma frequency is 6.02 eV along c, 3.55 along a and 2.81 along b, with a root mean square of 4.35. On their own k-mesh, these sums have 0.57 states per eV and atom at the Fermi level.", "The resistivity times λ is 10.5 × 10⁻¹⁶ Ω m² along c, 20.8 along a and 33.4 along b, with a harmonic mean of 17.3."]}, "run_times": {"this_property": ["r²SCAN+rVV10 single point with band energies, 7 runs (8 atoms, 200 k-points): from 5 s (bands at 63 k-points) to 61 s (bands at 1,064 k-points) on 16 vCPUs, summing to 2.6 min.", "BoltzTraP2, band interpolation and Boltzmann transport, 4 runs (8 atoms): from 7 s (5 bands, 63 irreducible k-points) to 12 s (6 bands, 1,064 irreducible k-points) on 4 vCPUs (AMD EPYC), summing to 36 s.", "Together these used 44 vCPU-minutes."]}}